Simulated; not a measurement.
{"formula": "CoSeI", "space_group": "Pmmn", "property": "optical response and colour of a metal", "method": {"name": "r²SCAN+rVV10", "program": "dft", "known_error": "In our tests on 21 metals, its reflectance near 633 nm missed the measured one by 4 percentage points in the median, but by 19 to 28 in copper, TiN and AuAl₂, and in an earlier test by 38 in VN."}, "notes": ["The spectrum is that of independent particles, without local fields or spin–orbit coupling. The free electrons' damping isn't calculated, but taken as 0.1 eV. The transitions between bands are smeared by 0.1 eV, and their lifetimes, which would smooth peaks and dips, are left out.", "A reflectance is a flat surface's at normal incidence, and the colour is that of its mirror reflection in daylight. They and ε are means over polarisations. The film is free-standing and has that mean ε, and the sunlight is AM1.5G. The sphere is far smaller than the wavelength, and a value for a range is a mean over photon energy.", "These are the figures of the magnetic order that is given, and can change much with that order. The plasma energy and colour can be far off if the moments are false. Local fields would change ε most for light polarised perpendicular to its layers.", "The lowest plasmon is taken as the first energy at which ε₁ rises through zero with an ε₂ under 2, or under 5 if that zero is sharp. The strongest peak of energy loss can lie far higher. Over 8 eV ε₁ often grazes zero, so the plasmon can be many eV wide, and another zero could have counted. Its energy hasn't been tested against measurement.", "The remaining notes are on the crystal's structure and ground state.", "Without a U, r²SCAN+rVV10 can turn an insulating oxide or halide with moments into a metal."], "caution": "The crystal's structure or ground state is in some doubt; see the notes after the results.", "structure": {"origin_choice": 2, "cell": {"a": 3.63, "b": 4.676, "c": 8.461}, "sites": [["Co", "2a", 0.25, 0.25, 0.1229], ["Se", "2b", 0.25, 0.75, 0.0584], ["I", "2b", 0.25, 0.75, 0.6623]], "relaxed_in": "r²SCAN+rVV10", "starting_structure": "a calculated one, made by putting other elements into a structure from the Materials Project or the Crystallography Open Database and relaxing it with the learned potential PET-OMat"}, "values": {"unscreened_plasma_energy_of_free_electrons_eV": 2.02, "least_unscreened_plasma_energy_over_polarisations_eV": 0.74, "polarisation_of_plasmon_and_onset": "along b", "lowest_plasmon_eV": 19.44, "interband_onset_eV": null, "reflectance_percent": {"450 nm": 35, "550 nm": 39, "633 nm": 41, "650 nm": 41}, "permittivity_at_633_nm": {"ε1": 7.4, "ε2": 12}, "interband_ε2": {"0.5 eV": 12, "0.75 eV": 8.0, "1 eV": 10, "1.25 eV": 8.2, "1.5 eV": 8.8, "2 eV": 12, "3 eV": 8.1, "5 eV": 2.9}, "colour_CIELAB": {"L*": 68, "a*": 2, "b*": 5, "C*": 5}, "sunlight_absorbed_by_an_opaque_piece_percent": 60, "daylight_through_a_10_nm_film_percent": 38, "width_of_hyperbolic_range_eV": 0.09, "absorption_of_a_small_sphere_in_water_um2_per_um3": {"400 to 700 nm": 17, "700 to 1350 nm": 5.2}, "mean_interband_ε2_from_800_to_2500_nm": 8.8}, "ground_state": {"method": "r²SCAN+rVV10", "program": "dft", "energy_above_hull_meV_per_atom": 70, "magnetic_order": "ferromagnetic", "kind_of_order_is_decided_in_this_method": false}, "notes_on_the_results": {"notes": ["The free electrons' plasma energy is 2.02 eV (1.2 along a, 3.2 along b and 0.7 along c). The plasmon is given for light polarised along b, where the crystal conducts best. That polarisation's ε₁ first rises through zero at 1.86 eV, but with an ε₂ of 8.5 that is too damped to count as a plasmon. The lowest zero that is sharp, or has little loss, is the plasmon at 19.44 eV.", "Up to 8 eV, the mean ε₂ of the transitions between bands has local peaks of 12 at 2.0 eV and 5.4 at 7.2 eV. For light polarised along b, the ε₂ of the transitions between bands is already over 1 at 0.3 eV, the lowest energy that is looked at, so no onset is given. A clear window, in which it stays under 1 just above the plasmon, is looked for only where the plasmon lies under 5 eV.", "At 633 nm, depending on the polarisation, it reflects 45% along a, 38% along b and 41% along c, a contrast of 7 points.", "Between 0.5 and 5 eV, a small sphere of it in water absorbs with its most prominent peak at 4.72 eV, where its cross-section for each volume is 59 μm² per μm³ and ε is 0.08 + 4.0i for the polarisation that absorbs most. The sphere's plasmon needs ε₁ near −3.5 and a small ε₂.", "From 0.48 eV to 0.57 eV the crystal is hyperbolic: ε₁ is negative for one polarisation and positive for another, and in both larger in size than ε₂. The loss matters least at 0.52 eV, where ε is 10 + 3.1i along a, −32 + 31i along b and 5.9 + 6.6i along c. Its lower end is set by the negative ε₁, and just beyond it ε is −40 + 40i along b. Its upper end is set by the negative ε₁, and just beyond it ε is −23 + 23i along b.", "The remaining notes are on the crystal's structure and ground state.", "The magnetic order is undecided, since the lowest states are too close to rank with confidence. DFT often gives a metal weak moments that the real one lacks, so this one's may not be real."]}, "run_times": {"this_property": ["r²SCAN+rVV10 single point with independent-particle optics (6 atoms, 640 k-points, 320-point k-mesh for the optics, 103 bands, k·p interpolation between the k-points, spin-polarised): 98 s on 16 vCPUs (Intel Xeon)."]}}